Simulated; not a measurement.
{"formula": "Sc2GeSb", "space_group": "Cmcm", "property": "plasma frequency and Fermi velocity", "method": {"name": "r²SCAN", "program": "The DFT code and BoltzTraP2 26.3.1", "known_error": "In our tests on 28 metals, its plasma frequencies missed the measured ones by 13% in the median and were mostly too high, most of all in the magnets Fe and FeSn, at 1.7 and 2.6 times the measured."}, "notes": ["BoltzTraP2 interpolated the bands from 495 irreducible k-points. The sums over the Fermi surface are at 300 K, without spin–orbit coupling. The plasma frequency is Drude's, unscreened. All electrons are taken to have one mean free path λ, which isn't calculated. Correlations that make electrons heavier are left out."], "values": {"plasma_frequency_eV": 2.56, "rms_fermi_velocity_1e5_m_per_s": 4.21, "resistivity_times_mean_free_path_1e-16_ohm_m2": 32.7, "lowest_plasma_frequency_eV": 1.6, "highest_plasma_frequency_eV": 3.46, "resistivity_times_mean_free_path_along_best_axis_1e-16_ohm_m2": 17.3, "resistivity_times_mean_free_path_along_worst_axis_1e-16_ohm_m2": 88.6}, "structure": {"cell": {"a": 4.139, "b": 21.841, "c": 3.938}, "sites": [["Sc", "4c", 0, 0.0589, 0.25], ["Sc", "4c", 0, 0.3242, 0.25], ["Ge", "4c", 0, 0.4568, 0.25], ["Sb", "4c", 0, 0.1885, 0.25]], "relaxed_in": "r²SCAN", "starting_structure": "a calculated one from the Alexandria database"}, "ground_state": {"method": "r²SCAN", "program": "dft", "energy_above_hull_meV_per_atom": 63, "magnetic_order": "none"}, "notes_on_the_results": {"notes": ["The plasma frequency is 3.46 eV along c, 2.28 along b and 1.60 along a, with a root mean square of 2.56. On their own k-mesh, these sums have 0.32 states per eV and atom at the Fermi level.", "The resistivity times λ is 17.3 × 10⁻¹⁶ Ω m² along c, 44.5 along b and 88.6 along a, with a harmonic mean of 32.7."]}, "run_times": {"this_property": ["r²SCAN single point with band energies (8 atoms, 240 k-points, bands at 96 k-points): 19 s on 4 vCPUs (AMD EPYC).", "r²SCAN single point with band energies, 4 runs (8 atoms, 240 k-points): from 11 s (bands at 212 k-points) to 19 s (bands at 320 k-points) on 16 vCPUs (AMD EPYC), summing to 63 s.", "BoltzTraP2, band interpolation and Boltzmann transport, 3 runs (8 atoms, 7 bands): from 4 s (96 irreducible k-points) to 4 s (495 irreducible k-points) on 4 vCPUs (AMD EPYC), summing to 12 s.", "Together these used 19 vCPU-minutes."]}}